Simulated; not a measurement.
{"material": "perovskite SrZrO₃, as a (110) film at −2% biaxial strain", "wanted": "its permittivity, soft modes and gap, as a capacitor's dielectric", "series": ["perovskite SrMO₃, as a (110) film at −2% biaxial strain: M changes", "perovskite SrZrO₃, as a (hkl) film at −2% biaxial strain: the film's plane changes", "perovskite SrZrO₃, as a (110) film under biaxial strain: the strain changes", "perovskite AZrO₃, as a (110) film at −2% biaxial strain: A changes"], "method": "Plane-wave PAW DFT in VASP 6.6.1 (a patched build, r10), at 0 K and without spin, in a neutral periodic cell, Sr₄Zr₄O₁₂. It has a cutoff of 600 eV, mostly the GW potentials, a correction for Pulay stress, and 16 k-points, moved a quarter of a step off Γ. The learned potential PET-MAD searched for distortions from 34 shaken starts, in 2 orientations, and PBEsol relaxed its lowest minimum. Each functional relaxed the atoms and the lattice itself, and went on downhill wherever a vibration at Γ was unstable, alone or with a strain, whose stiffness was taken from the learned potential. So only distortions with this cell's period were tried. The film is a bulk cell with no surfaces, which can stretch and shear out of its plane. Its strain is counted from the stress-free cell's lattice in the same functional, made cubic at its own volume, and is positive in tension. Force constants are by central differences: along all 57 directions in PBEsol, and along the soft and polar ones (10 in r²SCAN+rVV10 and 10 in the LDA) in the others, with PBEsol's between the rest. Optical permittivities and Born charges are by perturbation theory, which VASP doesn't have for meta-GGAs. So each permittivity that is labelled r²SCAN+rVV10 has that functional's structure and forces, but PBEsol's optical part and Born charges on that structure. For fields of 1 MV/cm, the atoms are relaxed at fixed strain under the field's forces on their zero-field Born charges, with the symmetry that the field leaves. Gaps are on a finer mesh through Γ. A hybrid's is for the r²SCAN+rVV10 structure, as PBEsol's gap there plus the hybrid's change from it on a coarse mesh. The dielectric-dependent hybrid is PBE0 with its share of exact exchange set to 1 over PBEsol's mean optical permittivity there.", "definitions": "Permittivities are relative and at fixed strain, for one domain with classical ions at 0 K, and have no part from moving walls, hopping defects or carriers. a, b and c are the conventional axes of the ideal perovskite structure, as this cell deforms them. Where it shears them, values along a, b and c are along the three perpendicular directions that lie nearest to them. A mean is a third of the trace. A numerical range is for every force constant being 0.1 eV/Å² stiffer or softer, and a permittivity is given as over a value where a direction that carries a dipole is too flat to resolve. The permittivity between two fields is the change in electric displacement over the change in field, each applied to the relaxed cell. An axis's soft mode is the lowest transverse vibration that gives at least a tenth of the ions' permittivity along it, or else the one that gives most. Where several give about a tenth, a slight change in the forces can change which that is. Even with no strain, a film's plane can split equal vibrations, and so their share. A negative frequency is an imaginary one. A polar distortion is one that allows a polarisation which the ions on their ideal sites wouldn't, and may be only a dopant's off-centring. Shifts are from the nearest ideal sites, less the anions' mean shift. Their polarisation has no part from the electrons, and includes that of the atoms that move around a dopant or vacancy, which isn't ferroelectricity. Space groups hold within 0.012 Å, and coordinations are Hoppe's effective ones. A cell's framework is the bonds of the cations on Zr's sites, up to 1.3 times each one's mean length. The cell counts as its phase while it keeps most of the ideal framework's bonds, gains few others, and keeps roughly its shape, so it may be tilted, distorted, or rebuilt around a dopant.", "known_errors": ["Against measurements, where the first method is judged by marks that were set beforehand. In these checks alone, a cell with any polar distortion counts as having a 1/ε of 0, since none of the measured crystals is ferroelectric.", "1/ε of zirconates, hafnates, scandates and like perovskites at room temperature, in r²SCAN+rVV10, PBEsol and the LDA: 22 values are off by a mean 10%, 13% and 11%, or with signs −2.5%, −8% and −2.3% (mark 20%). That passes.", "1/ε between undoped oxides or their axes, in r²SCAN+rVV10, PBEsol and the LDA: 20 changes are off by 23%, 24% and 26% of their mean size (mark 50%); the sign is right in 20, 20 and 20 of 20 (mark 80%). That passes. Scored again afterwards, with each polar cell's own permittivity: 20 changes are off by 24%, 26% and 26% of their mean size; the sign is right in 20, 19 and 20 of 20.", "Anatase's soft mode under strain, with no measurement on strained rutile, in r²SCAN+rVV10, PBEsol and the LDA: 3 changes are off by 113%, 121% and 62% of their mean size (mark 50%); the sign is right in 3, 3 and 3 of 3 (mark 100%). That misses.", "The permittivity in a field has no check against measurements for such oxides.", "Undoped oxides' soft modes at room temperature, in r²SCAN+rVV10, PBEsol and the LDA: 11 values are off by a mean 17%, 27% and 15%, or with signs −14%, −27% and −9% (mark 15%). That misses.", "Lattice constants from rutile to RuO₂, IrO₂ and SnO₂, in r²SCAN+rVV10, PBEsol and the LDA: 6 changes are off by 10%, 17% and 16% of their mean size (mark 20%); the sign is right in 6, 6 and 6 of 6 (mark 100%). That passes.", "Undoped oxides' lattice constants at room temperature, in r²SCAN+rVV10, PBEsol and the LDA: 12 values are off by a mean 0.2%, 0.3% and 1.2%, or with signs −0.2%, −0.3% and −1.2% (mark 0.5%). That passes.", "Undoped oxides' optical permittivity, which for the first method is PBEsol's on its structure, in r²SCAN+rVV10, PBEsol and the LDA: 7 values are off by a mean 15%, 16% and 15%, or with signs 15%, 16% and 15% (mark 10%). That misses.", "Undoped oxides' gaps, mostly optical ones, in HSE06, the dielectric-dependent hybrid, r²SCAN+rVV10, PBEsol and the LDA: 18 values are off by a mean 8%, 6%, 29%, 42% and 40%, or with signs −2.6%, 3.0%, −29%, −42% and −40% (mark 10%); 11 changes are off by 38%, 20%, 38%, 48% and 43% of their mean size (mark 50%); the sign is right in 10, 11, 10, 9 and 10 of 11 (mark 80%). That passes.", "A ferroelectric cell's permittivity is that of one frozen domain. So a dopant or strain that makes it more polar can lower it here, and yet raise it at room temperature, by bringing the Curie point nearer. No such permittivity has a check against measurements.", "A finer k-mesh moved a soft mode's force constant by up to 0.1 eV/Å² in rutile, anatase and SrTiO₃, which is about 3% of a permittivity of 100, and 30% of one of 1,000. Equivalent axes can differ by as much. Four cases were repeated whole on finer meshes, which moved their gaps by under 1%.", "In the first 63 repeats in Quantum ESPRESSO, with other potentials, PBEsol's 1/ε differed by a median 3%. Soft crystals differed more: KTaO₃'s permittivity was about 330 here and 2,500 there, and BaO's 109 and 75.", "The learned potential slightly favours polar forms. Of the first 135 cells that were searched again from another seed, two ended lower, by 1 and 4 meV per formula unit. "], "static_permittivity_normal_to_the_film": {"r²SCAN+rVV10": 34.2, "PBEsol": 36.1}, "static_permittivity_along_a_b_c": {"r²SCAN+rVV10": [31.0, 31.0, 26.1], "PBEsol": [33.2, 33.2, 28.1]}, "mean_static_permittivity": {"r²SCAN+rVV10": 29.4, "PBEsol": 31.5}, "principal_static_permittivities": {"r²SCAN+rVV10": [26.1, 27.9, 34.2], "PBEsol": [28.1, 30.2, 36.1]}, "optical_permittivity_along_a_b_c": {"PBEsol on the r²SCAN+rVV10 structure": [4.68, 4.68, 4.64], "PBEsol": [4.68, 4.68, 4.64]}, "normal to the film": {"static_permittivity's_numerical_range": {"r²SCAN+rVV10": [33.5, 34.9], "PBEsol": [35.3, 36.9]}, "permittivity_between_fields_of_±1_MV_per_cm": {"r²SCAN+rVV10": 34.0, "PBEsol": 36.0}, "polarisation_gained_in_each_field_uC_per_cm2": {"r²SCAN+rVV10": [2.93, 2.93], "PBEsol": [3.1, 3.1]}, "energy_stored_in_each_field_J_per_cm3": {"r²SCAN+rVV10": [1.46, 1.46], "PBEsol": [1.55, 1.55]}}, "its_share_of_the_ions'_permittivity": {"r²SCAN+rVV10": [0.12, 0.12], "PBEsol": [0.13, 0.13, 0.27]}, "the_cell's_lowest_and_highest_optical_vibration_per_cm": {"PBEsol": [97, 793]}, "gap_eV": {"r²SCAN+rVV10": 4.4, "PBEsol": 3.84, "HSE06": 5.48, "dielectric-dependent hybrid": 5.9}, "dielectric-dependent_hybrid's_share_of_exact_exchange": 0.214, "space_group": {"r²SCAN+rVV10": "Pnma", "PBEsol": "Pnma", "LDA": "Pnma"}, "a_b_c_A": {"r²SCAN+rVV10": [4.097, 4.097, 4.018], "PBEsol": [4.088, 4.088, 4.008]}, "angles_deg": {"r²SCAN+rVV10": [90.0, 90.0, 87.8], "PBEsol": [90.0, 90.0, 87.8]}, "volume_per_formula_unit_A3": {"r²SCAN+rVV10": 67.39, "PBEsol": 66.92}, "mean_polar_shift_of_Zr_along_a_b_c_A": {"r²SCAN+rVV10": [0.0, 0.0, 0.0], "PBEsol": [0.0, 0.0, 0.0]}, "mean_angle_at_the_anions_that_join_octahedra_deg": {"r²SCAN+rVV10": 154.5, "PBEsol": 153.9}, "as_a_film": {"normal_along_a_b_c": [0.71, 0.71, 0.0], "mean_stress_in_the_plane_GPa": {"r²SCAN+rVV10": -5.9, "PBEsol": -5.4}, "energy_over_the_stress-free_cell_meV_per_formula_unit": {"r²SCAN+rVV10": 44.3, "PBEsol": 39.0}}, "what_explains_them_in_r²SCAN+rVV10": {"by_element": {"Sr": {"mean_bond_A": 2.627, "shortest_bond_A": 2.462, "coordination": 7.6, "largest_shift_A": 0.23, "mean_PBEsol_born_charge_along_a_b_c_e": [2.51, 2.51, 2.43]}, "Zr": {"mean_bond_A": 2.086, "shortest_bond_A": 2.065, "coordination": 6.0, "largest_shift_A": 0.0, "mean_PBEsol_born_charge_along_a_b_c_e": [5.9, 5.9, 6.02]}, "O": {"largest_shift_A": 0.48, "mean_PBEsol_born_charge_along_a_b_c_e": [-2.8, -2.8, -2.82]}}, "framework's_bonds": {"ideal": 24, "lost": 0, "new": 0}, "valence_edge": {"over_the_mean_potential_at_the_oxygen_cores_eV": 121.45, "elements'_shares": {"O": 0.94}}, "conduction_edge": {"over_the_mean_potential_at_the_oxygen_cores_eV": 125.85, "elements'_shares": {"Zr": 0.86, "Sr": 0.09, "O": 0.05}}}, "changes": {"from": "perovskite SrZrO₃, as a (110) film at 0% biaxial strain", "1000 over the static permittivity normal to the film": {"r²SCAN+rVV10": 0.7, "PBEsol": 1.9, "methods_agree_on_the_sign": "yes"}, "1000 over the mean static permittivity": {"r²SCAN+rVV10": 5.0, "PBEsol": 5.3, "methods_agree_on_the_sign": "yes"}, "the permittivity between fields of ±1 MV/cm normal to the film": {"r²SCAN+rVV10": -1.2, "PBEsol": -2.5, "methods_agree_on_the_sign": "yes"}, "the gap, in eV": {"PBEsol": 0.09, "HSE06": 0.13, "dielectric-dependent hybrid": 0.13, "methods_agree_on_the_sign": "yes"}}, "wholly_in_r²SCAN+rVV10": {"method": "The same structure and force constants, with r²SCAN+rVV10's own optical permittivity and Born charges, from finite fields on a k-mesh of their own. In tests in PBEsol, such meshes made the optical permittivity 2 to 3% too low.", "static_permittivity_along_a_b_c": [29.9, 29.9, 25.2], "optical_permittivity_along_a_b_c": [4.27, 4.27, 4.23]}, "r²SCAN+rVV10_structure": {"cell_A": [[4.174, 4.174, 0.0], [4.018, -4.018, 0.0], [0.0, 0.0, -8.036]], "fractional_positions": {"Sr": "0.9619 0.9908 0.5000; 0.0381 0.0092 0.0000; 0.4619 0.5092 0.5000; 0.5381 0.4908 0.0000", "Zr": "0.0000 0.5000 0.7500; 0.0000 0.5000 0.2500; 0.5000 0.0000 0.7500; 0.5000 0.0000 0.2500", "O": "0.0227 0.4193 0.5000; 0.9773 0.5807 0.0000; 0.2861 0.2879 0.7919; 0.5227 0.0807 0.5000; 0.2861 0.2879 0.2081; 0.4773 0.9193 0.0000; 0.2139 0.7879 0.7081; 0.2139 0.7879 0.2919; 0.7861 0.2121 0.7919; 0.7139 0.7121 0.7081; 0.7861 0.2121 0.2081; 0.7139 0.7121 0.2919"}}, "run_times": ["a search with the learned potential PET-MAD, 2 runs (20 atoms): 61 to 70 s each on 16 vCPUs (AMD EPYC, Intel Xeon).", "PBEsol relaxation in VASP, 4 runs (20 atoms): 88 to 223 s each on 16 vCPUs (AMD EPYC).", "PBEsol forces on displaced atoms in VASP, 4 runs (20 atoms): 511 to 1,214 s each on 16 vCPUs (AMD EPYC, Intel Xeon).", "r²SCAN+rVV10 relaxation in VASP, 2 runs (20 atoms): 877 to 902 s each on 16 vCPUs (AMD EPYC).", "PBEsol permittivity and Born charges by perturbation theory in VASP, 3 runs (20 atoms): 467 to 721 s each on 16 vCPUs (AMD EPYC, Intel Xeon).", "r²SCAN+rVV10 forces on displaced atoms in VASP, 4 runs (20 atoms): 541 to 725 s each on 16 vCPUs (AMD EPYC, Intel Xeon).", "r²SCAN+rVV10 relaxation under constant forces in VASP (20 atoms): 943 s on 16 vCPUs (AMD EPYC).", "r²SCAN+rVV10 levels on a fine mesh in VASP (20 atoms): 288 s on 16 vCPUs (Intel Xeon).", "PBEsol relaxation under constant forces in VASP (20 atoms): 161 s on 16 vCPUs (AMD EPYC).", "PBEsol levels on a fine mesh in VASP, 3 runs (20 atoms): 146 to 247 s each on 16 vCPUs (AMD EPYC).", "LDA relaxation in VASP, 2 runs (20 atoms): 141 to 265 s each on 16 vCPUs (AMD EPYC).", "LDA forces on displaced atoms in VASP, 3 runs (20 atoms): 176 to 689 s each on 16 vCPUs (AMD EPYC, Intel Xeon).", "LDA permittivity and Born charges by perturbation theory in VASP (20 atoms): 554 s on 16 vCPUs (Intel Xeon).", "LDA relaxation under constant forces in VASP (20 atoms): 123 s on 16 vCPUs (AMD EPYC).", "LDA levels on a fine mesh in VASP (20 atoms): 166 s on 16 vCPUs (AMD EPYC).", "HSE06 single point in VASP, 2 runs (20 atoms): 428 to 479 s each on 32 vCPUs (AMD EPYC).", "dielectric-dependent hybrid single point in VASP (20 atoms): 448 s on 32 vCPUs (Intel Xeon).", "r²SCAN+rVV10 permittivity and Born charges in finite fields in VASP (20 atoms): 718 s on 32 vCPUs (AMD EPYC)."]}